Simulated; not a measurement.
{"formula": "BaPt5Ga3", "space_group": "Cmcm", "property": "plasma frequency and Fermi velocity", "method": {"name": "r²SCAN", "program": "The DFT code and BoltzTraP2 26.3.1", "known_error": "In our tests on 28 metals, its plasma frequencies missed the measured ones by 13% in the median and were mostly too high, most of all in the magnets Fe and FeSn, at 1.7 and 2.6 times the measured."}, "notes": ["BoltzTraP2 interpolated the bands from 795 irreducible k-points. The sums over the Fermi surface are at 300 K, without spin–orbit coupling. The plasma frequency is Drude's, unscreened. All electrons are taken to have one mean free path λ, which isn't calculated. Correlations that make electrons heavier are left out."], "values": {"plasma_frequency_eV": 3.25, "rms_fermi_velocity_1e5_m_per_s": 4.65, "resistivity_times_mean_free_path_1e-16_ohm_m2": 23.2, "lowest_plasma_frequency_eV": 2.89, "highest_plasma_frequency_eV": 3.64, "resistivity_times_mean_free_path_along_best_axis_1e-16_ohm_m2": 18.2, "resistivity_times_mean_free_path_along_worst_axis_1e-16_ohm_m2": 29.2}, "structure": {"cell": {"a": 4.09, "b": 13.02, "c": 12.794}, "sites": [["Ba", "4c", 0, 0.1687, 0.25], ["Pt", "4a", 0, 0, 0], ["Pt", "8f", 0, 0.1979, 0.57], ["Pt", "8f", 0, 0.4509, 0.1432], ["Ga", "4c", 0, 0.8979, 0.25], ["Ga", "8f", 0, 0.3808, 0.5395]], "relaxed_in": "r²SCAN", "starting_structure": "a calculated one from the Alexandria database"}, "ground_state": {"method": "r²SCAN", "program": "dft", "energy_above_hull_meV_per_atom": 30, "magnetic_order": "none"}, "notes_on_the_results": {"notes": ["The plasma frequency is 3.64 eV along a, 3.19 along c and 2.89 along b, with a root mean square of 3.25. On their own k-mesh, these sums have 0.35 states per eV and atom at the Fermi level.", "The resistivity times λ is 18.2 × 10⁻¹⁶ Ω m² along a, 25.0 along c and 29.2 along b, with a harmonic mean of 23.2."]}, "run_times": {"this_property": ["r²SCAN single point with band energies, 7 runs (18 atoms, 180 k-points): from 16 s (bands at 54 k-points) to 61 s (bands at 795 k-points) on 16 vCPUs (AMD EPYC), summing to 5.5 min.", "BoltzTraP2, band interpolation and Boltzmann transport, 4 runs (18 atoms): from 4 s (7 bands, 54 irreducible k-points) to 8 s (8 bands, 795 irreducible k-points) on 4 vCPUs (Intel Xeon), summing to 20 s.", "Together these used 89 vCPU-minutes."]}}